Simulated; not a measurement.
{"material": "amorphous Zr₀.₈La₀.₂O₁.₉ on 4H-SiC", "family": "amorphous insulators on GaN and silicon carbide", "design": {"channel": "4H-SiC", "host": "Zr", "guest": "La", "share": 0.2, "nitrogen": 0}, "what": "one periodic stack of amorphous Zr₀.₈La₀.₂O₁.₉ and 4H-SiC(0001), with two interfaces", "formula": "La6Zr24C120H24O69Si120", "method": "Quenched from the melt with the learned potential PET-MAD, and partly relaxed in r²SCAN with the channel's inner planes held. The barriers use this stack's line-up, HSE06 edges for the channel, and dielectric-dependent PBE0 edges for the vibrating glass. The channel is two mirrored halves, whose backs are capped with hydrogen and face each other across a gap.", "check_against_measurements": {"summary": "Barriers for holes were compared with 18 photoemission values from three groups, mostly of simple oxides on GaN. A change of insulator within one group's values was 0.63 eV off, against 1.03 eV for predicting no change, but among the metal oxides alone it was hardly better than predicting no change. Barriers for electrons failed the same check (1.6 eV off, no better than no change), and oxynitrides, the interface's own dipole and the other properties are unchecked.", "properties": {"barrier for holes": {"bar": "missed, with an error in a change of 0.63 eV, where 0.5 was allowed and predicting no change gives 1.03", "least_change_taken_as_resolved": "0.65 eV"}}, "failed": {"barrier for electrons": "an error in a change of 1.63 eV, against a bar of 0.50 and 1.60 for predicting no change"}}, "known_limit": "Against 12 measured cases on GaN and SiC, ten of this method's conduction edges were within about 0.8 eV, as often high as low. MgO's was about 3 eV too low, and that of an oxide of Al and Ti 1.5 eV too high. So a change in the barrier for electrons between insulators was no better than predicting none.", "caveats": ["By our own rule, a cell is partly crystallised if its cations' strongest Bragg peak is over half a perfect crystal's. Glassy ones have 0.15 to 0.4 of it, and some lie between.", "The hybrid's gaps of these glasses can miss those of real films by about 2 eV either way. Silica's is 9.9 eV against a measured 8.9 (Afanas'ev and Stesmans, 2000), and MgO's barriers on GaN are 2.3 eV for holes and 0.1 for electrons, against a measured 1.2 and 2.8 (Supardan and colleagues, 2019)."], "quench_ps": 13.8, "partly_crystallised": false, "strongest_bragg_peak_of_the_cations": 0.242, "barriers_ev": {"electrons": 0.343, "holes": 2.223}, "r2scan_gap_at_one_k_point_ev": 2.769, "largest_force_left_ev_angstrom": 0.057, "structure_from_learned_potential": {"lattice_angstrom": [[9.228, 5.328, 0.0], [-9.228, 5.328, 0.0], [0.0, 0.0, 44.281]], "sites_fractional": [["Si", 0.0019, 0.5069, 0.6197], ["Si", 0.1682, 0.8389, 0.6179], ["Si", 0.0054, 0.0071, 0.6205], ["Si", 0.1667, 0.3374, 0.6191], ["Si", 0.3342, 0.6718, 0.6174], ["Si", 0.3357, 0.1728, 0.6169], ["Si", 0.5002, 0.5073, 0.6209], ["Si", 0.6669, 0.8382, 0.6195], ["Si", 0.4998, 0.003, 0.6184], ["Si", 0.6681, 0.3377, 0.6189], ["Si", 0.8341, 0.6707, 0.6196], ["Si", 0.8332, 0.1702, 0.6213], ["C", 0.167, 0.671, 0.6045], ["C", 0.3345, 0.0037, 0.6039], ["C", 0.1675, 0.1715, 0.6042], ["C", 0.3337, 0.5035, 0.6051], ["C", 0.5014, 0.8375, 0.6042], ["C", 0.5033, 0.3413, 0.6054], ["C", 0.6675, 0.6711, 0.6056], ["C", 0.836, 0.0047, 0.6066], ["C", 0.6681, 0.1702, 0.6054], ["C", 0.8347, 0.5039, 0.6051], ["C", 0.0007, 0.8382, 0.6055], ["C", 0.9987, 0.3373, 0.6059], ["Si", 0.1664, 0.6671, 0.5618], ["Si", 0.3334, 0.0003, 0.5616], ["Si", 0.1663, 0.1673, 0.5619], ["Si", 0.3335, 0.5003, 0.5622], ["Si", 0.5004, 0.834, 0.5618], ["Si", 0.5009, 0.3355, 0.5623], ["Si", 0.6666, 0.6672, 0.5626], ["Si", 0.834, 0.001, 0.5629], ["Si", 0.6674, 0.1674, 0.5623], ["Si", 0.8335, 0.5005, 0.5623], ["Si", 0.9998, 0.8343, 0.5624], ["Si", 0.9992, 0.3338, 0.5627], ["C", 0.1667, 0.5, 0.5479], ["C", 0.3333, 0.8333, 0.5479], ["C", 0.1667, 1.0, 0.5479], ["C", 0.3333, 0.3333, 0.5479], ["C", 0.5, 0.6667, 0.5479], ["C", 0.5, 0.1667, 0.5479], ["C", 0.6667, 0.5, 0.5479], ["C", 0.8333, 0.8333, 0.5479], ["C", 0.6667, 1.0, 0.5479], ["C", 0.8333, 0.3333, 0.5479], ["C", 0.0, 0.6667, 0.5479], ["C", 0.0, 0.1667, 0.5479], ["Si", 0.1667, 0.5, 0.5051], ["Si", 0.3333, 0.8333, 0.5051], ["Si", 0.1667, 1.0, 0.5051], ["Si", 0.3333, 0.3333, 0.5051], ["Si", 0.5, 0.6667, 0.5051], ["Si", 0.5, 0.1667, 0.5051], ["Si", 0.6667, 0.5, 0.5051], ["Si", 0.8333, 0.8333, 0.5051], ["Si", 0.6667, 1.0, 0.5051], ["Si", 0.8333, 0.3333, 0.5051], ["Si", 0.0, 0.6667, 0.5051], ["Si", 0.0, 0.1667, 0.5051], ["C", 0.1667, 0.6667, 0.4909], ["C", 0.3333, 0.0, 0.4909], ["C", 0.1667, 0.1667, 0.4909], ["C", 0.3333, 0.5, 0.4909], ["C", 0.5, 0.8333, 0.4909], ["C", 0.5, 0.3333, 0.4909], ["C", 0.6667, 0.6667, 0.4909], ["C", 0.8333, 0.0, 0.4909], ["C", 0.6667, 0.1667, 0.4909], ["C", 0.8333, 0.5, 0.4909], ["C", 0.0, 0.8333, 0.4909], ["C", 0.0, 0.3333, 0.4909], ["Si", 0.1667, 0.6667, 0.4483], ["Si", 0.3333, 0.0, 0.4483], ["Si", 0.1667, 0.1667, 0.4483], ["Si", 0.3333, 0.5, 0.4483], ["Si", 0.5, 0.8333, 0.4483], ["Si", 0.5, 0.3333, 0.4483], ["Si", 0.6667, 0.6667, 0.4483], ["Si", 0.8333, 0.0, 0.4483], ["Si", 0.6667, 0.1667, 0.4483], ["Si", 0.8333, 0.5, 0.4483], ["Si", 0.0, 0.8333, 0.4483], ["Si", 0.0, 0.3333, 0.4483], ["C", 1.0, 0.5, 0.4342], ["C", 0.1667, 0.8333, 0.4342], ["C", 0.0, 0.0, 0.4342], ["C", 0.1667, 0.3333, 0.4342], ["C", 0.3333, 0.6667, 0.4342], ["C", 0.3333, 0.1667, 0.4342], ["C", 0.5, 0.5, 0.4342], ["C", 0.6667, 0.8333, 0.4342], ["C", 0.5, 1.0, 0.4342], ["C", 0.6667, 0.3333, 0.4342], ["C", 0.8333, 0.6667, 0.4342], ["C", 0.8333, 0.1667, 0.4342], ["Si", 1.0, 0.5, 0.3914], ["Si", 0.1667, 0.8333, 0.3914], ["Si", 0.0, 0.0, 0.3914], ["Si", 0.1667, 0.3333, 0.3914], ["Si", 0.3333, 0.6667, 0.3914], ["Si", 0.3333, 0.1667, 0.3914], ["Si", 0.5, 0.5, 0.3914], ["Si", 0.6667, 0.8333, 0.3914], ["Si", 0.5, 1.0, 0.3914], ["Si", 0.6667, 0.3333, 0.3914], ["Si", 0.8333, 0.6667, 0.3914], ["Si", 0.8333, 0.1667, 0.3914], ["C", 0.1667, 0.6667, 0.3772], ["C", 0.3333, 0.0, 0.3772], ["C", 0.1667, 0.1667, 0.3772], ["C", 0.3333, 0.5, 0.3772], ["C", 0.5, 0.8333, 0.3772], ["C", 0.5, 0.3333, 0.3772], ["C", 0.6667, 0.6667, 0.3772], ["C", 0.8333, 0.0, 0.3772], ["C", 0.6667, 0.1667, 0.3772], ["C", 0.8333, 0.5, 0.3772], ["C", 0.0, 0.8333, 0.3772], ["C", 0.0, 0.3333, 0.3772], ["H", 0.1667, 0.6667, 0.353], ["H", 0.3333, 0.0, 0.353], ["H", 0.1667, 0.1667, 0.353], ["H", 0.3333, 0.5, 0.353], ["H", 0.5, 0.8333, 0.353], ["H", 0.5, 0.3333, 0.353], ["H", 0.6667, 0.6667, 0.353], ["H", 0.8333, 0.0, 0.353], ["H", 0.6667, 0.1667, 0.353], ["H", 0.8333, 0.5, 0.353], ["H", 0.0, 0.8333, 0.353], ["H", 0.0, 0.3333, 0.353], ["Si", 0.0022, 0.4975, 0.9993], ["Si", 0.1659, 0.8331, 0.0002], ["Si", 0.9959, 0.9947, 0.9997], ["Si", 0.1641, 0.3301, 0.9995], ["Si", 0.3314, 0.6644, 0.9998], ["Si", 0.3337, 0.168, 0.9994], ["Si", 0.4983, 0.4974, 0.0008], ["Si", 0.6655, 0.83, 0.0012], ["Si", 0.4984, 0.9972, 0.0009], ["Si", 0.6649, 0.3285, 0.9988], ["Si", 0.832, 0.6637, 0.9994], ["Si", 0.8329, 0.1644, 0.9996], ["C", 0.1665, 0.666, 0.014], ["C", 0.3326, 0.001, 0.0141], ["C", 0.1644, 0.1635, 0.0133], ["C", 0.3307, 0.4974, 0.0138], ["C", 0.4979, 0.8299, 0.0145], ["C", 0.5003, 0.3318, 0.0139], ["C", 0.6658, 0.6632, 0.0146], ["C", 0.8323, 0.9977, 0.0141], ["C", 0.6661, 0.1646, 0.014], ["C", 0.8328, 0.4965, 0.0125], ["C", 0.9979, 0.8305, 0.014], ["C", 0.9995, 0.3308, 0.0142], ["Si", 0.1667, 0.6665, 0.0567], ["Si", 0.3332, 0.0005, 0.0568], ["Si", 0.1661, 0.166, 0.0565], ["Si", 0.3326, 0.4996, 0.0567], ["Si", 0.4994, 0.8326, 0.057], ["Si", 0.5002, 0.3329, 0.0567], ["Si", 0.6667, 0.666, 0.057], ["Si", 0.8334, 0.9999, 0.0568], ["Si", 0.6667, 0.1667, 0.0567], ["Si", 0.8331, 0.4992, 0.0561], ["Si", 0.9995, 0.8328, 0.0567], ["Si", 1.0, 0.3329, 0.0567], ["C", 0.1667, 0.5, 0.071], ["C", 0.3333, 0.8333, 0.071], ["C", 0.1667, 1.0, 0.071], ["C", 0.3333, 0.3333, 0.071], ["C", 0.5, 0.6667, 0.071], ["C", 0.5, 0.1667, 0.071], ["C", 0.6667, 0.5, 0.071], ["C", 0.8333, 0.8333, 0.071], ["C", 0.6667, 1.0, 0.071], ["C", 0.8333, 0.3333, 0.071], ["C", 0.0, 0.6667, 0.071], ["C", 0.0, 0.1667, 0.071], ["Si", 0.1667, 0.5, 0.1137], ["Si", 0.3333, 0.8333, 0.1137], ["Si", 0.1667, 1.0, 0.1137], ["Si", 0.3333, 0.3333, 0.1137], ["Si", 0.5, 0.6667, 0.1137], ["Si", 0.5, 0.1667, 0.1137], ["Si", 0.6667, 0.5, 0.1137], ["Si", 0.8333, 0.8333, 0.1137], ["Si", 0.6667, 1.0, 0.1137], ["Si", 0.8333, 0.3333, 0.1137], ["Si", 0.0, 0.6667, 0.1137], ["Si", 0.0, 0.1667, 0.1137], ["C", 0.1667, 0.6667, 0.128], ["C", 0.3333, 0.0, 0.128], ["C", 0.1667, 0.1667, 0.128], ["C", 0.3333, 0.5, 0.128], ["C", 0.5, 0.8333, 0.128], ["C", 0.5, 0.3333, 0.128], ["C", 0.6667, 0.6667, 0.128], ["C", 0.8333, 0.0, 0.128], ["C", 0.6667, 0.1667, 0.128], ["C", 0.8333, 0.5, 0.128], ["C", 0.0, 0.8333, 0.128], ["C", 0.0, 0.3333, 0.128], ["Si", 0.1667, 0.6667, 0.1706], ["Si", 0.3333, 0.0, 0.1706], ["Si", 0.1667, 0.1667, 0.1706], ["Si", 0.3333, 0.5, 0.1706], ["Si", 0.5, 0.8333, 0.1706], ["Si", 0.5, 0.3333, 0.1706], ["Si", 0.6667, 0.6667, 0.1706], ["Si", 0.8333, 0.0, 0.1706], ["Si", 0.6667, 0.1667, 0.1706], ["Si", 0.8333, 0.5, 0.1706], ["Si", 0.0, 0.8333, 0.1706], ["Si", 0.0, 0.3333, 0.1706], ["C", 1.0, 0.5, 0.1847], ["C", 0.1667, 0.8333, 0.1847], ["C", 0.0, 0.0, 0.1847], ["C", 0.1667, 0.3333, 0.1847], ["C", 0.3333, 0.6667, 0.1847], ["C", 0.3333, 0.1667, 0.1847], ["C", 0.5, 0.5, 0.1847], ["C", 0.6667, 0.8333, 0.1847], ["C", 0.5, 1.0, 0.1847], ["C", 0.6667, 0.3333, 0.1847], ["C", 0.8333, 0.6667, 0.1847], ["C", 0.8333, 0.1667, 0.1847], ["Si", 1.0, 0.5, 0.2274], ["Si", 0.1667, 0.8333, 0.2274], ["Si", 0.0, 0.0, 0.2274], ["Si", 0.1667, 0.3333, 0.2274], ["Si", 0.3333, 0.6667, 0.2274], ["Si", 0.3333, 0.1667, 0.2274], ["Si", 0.5, 0.5, 0.2274], ["Si", 0.6667, 0.8333, 0.2274], ["Si", 0.5, 1.0, 0.2274], ["Si", 0.6667, 0.3333, 0.2274], ["Si", 0.8333, 0.6667, 0.2274], ["Si", 0.8333, 0.1667, 0.2274], ["C", 0.1667, 0.6667, 0.2417], ["C", 0.3333, 0.0, 0.2417], ["C", 0.1667, 0.1667, 0.2417], ["C", 0.3333, 0.5, 0.2417], ["C", 0.5, 0.8333, 0.2417], ["C", 0.5, 0.3333, 0.2417], ["C", 0.6667, 0.6667, 0.2417], ["C", 0.8333, 0.0, 0.2417], ["C", 0.6667, 0.1667, 0.2417], ["C", 0.8333, 0.5, 0.2417], ["C", 0.0, 0.8333, 0.2417], ["C", 0.0, 0.3333, 0.2417], ["H", 0.1667, 0.6667, 0.2658], ["H", 0.3333, 0.0, 0.2658], ["H", 0.1667, 0.1667, 0.2658], ["H", 0.3333, 0.5, 0.2658], ["H", 0.5, 0.8333, 0.2658], ["H", 0.5, 0.3333, 0.2658], ["H", 0.6667, 0.6667, 0.2658], ["H", 0.8333, 0.0, 0.2658], ["H", 0.6667, 0.1667, 0.2658], ["H", 0.8333, 0.5, 0.2658], ["H", 0.0, 0.8333, 0.2658], ["H", 0.0, 0.3333, 0.2658], ["Zr", 0.5264, 0.3579, 0.9315], ["Zr", 0.0148, 0.2064, 0.687], ["O", 0.1264, 0.1224, 0.7099], ["O", 0.3752, 0.409, 0.7532], ["O", 0.662, 0.8181, 0.9644], ["O", 0.4849, 0.7472, 0.8577], ["O", 0.3513, 0.8575, 0.7695], ["Zr", 0.5046, 0.6871, 0.6834], ["O", 0.9931, 0.9885, 0.9619], ["O", 0.6772, 0.5207, 0.7149], ["O", 0.4881, 0.837, 0.9158], ["O", 0.4929, 0.9887, 0.9642], ["O", 0.4222, 0.0492, 0.9117], ["O", 0.3344, 0.6807, 0.6548], ["O", 0.1022, 0.3742, 0.7173], ["O", 0.3377, 0.1712, 0.6533], ["O", 0.1004, 0.2551, 0.9059], ["O", 0.2124, 0.0213, 0.7616], ["Zr", 0.2625, 0.3336, 0.8701], ["La", 0.3622, 0.6274, 0.7595], ["O", 0.1768, 0.665, 0.9093], ["Zr", 0.947, 0.3796, 0.7424], ["Zr", 0.2635, 0.6494, 0.8676], ["O", 0.6503, 0.3167, 0.9613], ["O", 0.3143, 0.5283, 0.9009], ["Zr", 0.8143, 0.5101, 0.6863], ["O", 0.334, 0.6629, 0.9618], ["Zr", 0.3199, 0.852, 0.9327], ["O", 0.0274, 0.0235, 0.6578], ["O", 0.1032, 0.567, 0.769], ["O", 0.3026, 0.8962, 0.8597], ["O", 0.8378, 0.3745, 0.834], ["O", 0.0033, 0.308, 0.7849], ["Zr", 0.3987, 0.0374, 0.746], ["Zr", 0.7718, 0.7653, 0.7967], ["O", 0.5149, 0.2254, 0.7715], ["O", 0.6579, 0.5635, 0.784], ["O", 0.5811, 0.5497, 0.9112], ["O", 0.3357, 0.1871, 0.9618], ["Zr", 0.4073, 0.1213, 0.8702], ["La", 0.072, 0.7656, 0.7586], ["O", 0.6756, 0.0806, 0.7849], ["O", 0.2267, 0.8772, 0.712], ["Zr", 0.1151, 0.4498, 0.9289], ["O", 0.8321, 0.6699, 0.9624], ["Zr", 0.8774, 0.7957, 0.9261], ["O", 0.4376, 0.1589, 0.7064], ["O", 0.6358, 0.3185, 0.894], ["O", 0.1747, 0.8403, 0.9635], ["Zr", 0.2158, 0.0339, 0.6836], ["Zr", 0.1547, 0.142, 0.9333], ["Zr", 0.5662, 0.4221, 0.7517], ["O", 0.1567, 0.4258, 0.849], ["Zr", 0.7048, 0.9578, 0.749], ["O", 0.1554, 0.332, 0.6559], ["La", 0.6755, 0.1112, 0.9261], ["O", 0.8318, 0.1686, 0.6592], ["O", 0.5397, 0.1466, 0.8353], ["O", 0.6001, 0.7669, 0.7248], ["O", 0.8702, 0.6563, 0.8913], ["O", 0.6505, 0.8348, 0.6566], ["Zr", 0.6127, 0.1515, 0.6876], ["O", 0.5959, 0.8004, 0.7866], ["Zr", 0.1816, 0.691, 0.6857], ["O", 0.7871, 0.3217, 0.7088], ["O", 0.3277, 0.6694, 0.71], ["O", 0.2657, 0.6565, 0.8179], ["La", 0.1108, 0.1714, 0.7597], ["O", 0.5019, 0.0079, 0.6553], ["O", 0.8041, 0.4122, 0.7699], ["O", 0.72, 0.8143, 0.9061], ["O", 0.8789, 0.1365, 0.7301], ["O", 0.0209, 0.4936, 0.963], ["O", 0.8336, 0.6612, 0.6564], ["O", 0.5749, 0.022, 0.724], ["O", 0.9253, 0.3738, 0.9047], ["O", 0.3468, 0.2511, 0.9048], ["O", 0.1736, 0.8457, 0.6556], ["Zr", 0.85, 0.4609, 0.8774], ["Zr", 0.6886, 0.2585, 0.7999], ["O", 0.4943, 0.4962, 0.9635], ["O", 0.161, 0.3237, 0.9618], ["O", 0.8297, 0.162, 0.9631], ["Zr", 0.6066, 0.6614, 0.8691], ["La", 0.4732, 0.8974, 0.8174], ["La", 0.0495, 0.8384, 0.8542], ["O", 0.464, 0.4603, 0.8548], ["O", 0.0491, 0.6097, 0.8534], ["O", 0.9996, 0.5939, 0.7144], ["O", 0.6745, 0.3376, 0.6567], ["Zr", 0.0577, 0.4806, 0.8136], ["O", 0.0099, 0.5286, 0.6572], ["O", 0.7747, 0.7768, 0.842], ["O", 0.2372, 0.137, 0.8532], ["Zr", 0.5162, 0.6817, 0.9348], ["O", 0.0664, 0.9532, 0.9075], ["O", 0.4961, 0.5262, 0.6579], ["O", 0.8752, 0.9294, 0.7666], ["O", 0.9713, 0.7754, 0.8042]]}, "structure_after_r2scan": {"lattice_angstrom": [[9.228, 5.328, 0.0], [-9.228, 5.328, 0.0], [0.0, 0.0, 44.281]], "sites_fractional": [["Si", 0.0022, 0.5063, 0.6197], ["Si", 0.1681, 0.837, 0.6178], ["Si", 0.0056, 0.0046, 0.62], ["Si", 0.1673, 0.3356, 0.6186], ["Si", 0.3346, 0.6708, 0.6173], ["Si", 0.3362, 0.1713, 0.6173], ["Si", 0.4999, 0.506, 0.6201], ["Si", 0.6665, 0.8364, 0.6195], ["Si", 0.5007, 0.0033, 0.6187], ["Si", 0.6696, 0.3373, 0.619], ["Si", 0.8336, 0.6699, 0.619], ["Si", 0.8337, 0.1695, 0.6211], ["C", 0.1676, 0.6701, 0.6044], ["C", 0.3347, 0.0028, 0.6041], ["C", 0.1685, 0.17, 0.6042], ["C", 0.3333, 0.5025, 0.6047], ["C", 0.5017, 0.8374, 0.6044], ["C", 0.5034, 0.3396, 0.6056], ["C", 0.6673, 0.6704, 0.6051], ["C", 0.8361, 0.0036, 0.6067], ["C", 0.6688, 0.1697, 0.6054], ["C", 0.835, 0.5032, 0.6049], ["C", 0.001, 0.8366, 0.6051], ["C", 0.9992, 0.3366, 0.606], ["Si", 0.1665, 0.6669, 0.5619], ["Si", 0.3335, 0.0001, 0.5618], ["Si", 0.1666, 0.1669, 0.5619], ["Si", 0.3333, 0.5001, 0.5621], ["Si", 0.5004, 0.8341, 0.562], ["Si", 0.5009, 0.335, 0.5624], ["Si", 0.6665, 0.6671, 0.5624], ["Si", 0.834, 0.0007, 0.5629], ["Si", 0.6675, 0.1672, 0.5624], ["Si", 0.8336, 0.5002, 0.5622], ["Si", 1.0, 0.8341, 0.5622], ["Si", 0.9992, 0.3337, 0.5627], ["C", 0.1667, 0.5, 0.5479], ["C", 0.3333, 0.8333, 0.5479], ["C", 0.1667, 1.0, 0.5479], ["C", 0.3333, 0.3333, 0.5479], ["C", 0.5, 0.6667, 0.5479], ["C", 0.5, 0.1667, 0.5479], ["C", 0.6667, 0.5, 0.5479], ["C", 0.8333, 0.8333, 0.5479], ["C", 0.6667, 1.0, 0.5479], ["C", 0.8333, 0.3333, 0.5479], ["C", 0.0, 0.6667, 0.5479], ["C", 0.0, 0.1667, 0.5479], ["Si", 0.1667, 0.5, 0.5051], ["Si", 0.3333, 0.8333, 0.5051], ["Si", 0.1667, 1.0, 0.5051], ["Si", 0.3333, 0.3333, 0.5051], ["Si", 0.5, 0.6667, 0.5051], ["Si", 0.5, 0.1667, 0.5051], ["Si", 0.6667, 0.5, 0.5051], ["Si", 0.8333, 0.8333, 0.5051], ["Si", 0.6667, 1.0, 0.5051], ["Si", 0.8333, 0.3333, 0.5051], ["Si", 0.0, 0.6667, 0.5051], ["Si", 0.0, 0.1667, 0.5051], ["C", 0.1667, 0.6667, 0.4909], ["C", 0.3333, 0.0, 0.4909], ["C", 0.1667, 0.1667, 0.4909], ["C", 0.3333, 0.5, 0.4909], ["C", 0.5, 0.8333, 0.4909], ["C", 0.5, 0.3333, 0.4909], ["C", 0.6667, 0.6667, 0.4909], ["C", 0.8333, 0.0, 0.4909], ["C", 0.6667, 0.1667, 0.4909], ["C", 0.8333, 0.5, 0.4909], ["C", 0.0, 0.8333, 0.4909], ["C", 0.0, 0.3333, 0.4909], ["Si", 0.1667, 0.6667, 0.4483], ["Si", 0.3333, 0.0, 0.4483], ["Si", 0.1667, 0.1667, 0.4483], ["Si", 0.3333, 0.5, 0.4483], ["Si", 0.5, 0.8333, 0.4483], ["Si", 0.5, 0.3333, 0.4483], ["Si", 0.6667, 0.6667, 0.4483], ["Si", 0.8333, 0.0, 0.4483], ["Si", 0.6667, 0.1667, 0.4483], ["Si", 0.8333, 0.5, 0.4483], ["Si", 0.0, 0.8333, 0.4483], ["Si", 0.0, 0.3333, 0.4483], ["C", 1.0, 0.5, 0.4342], ["C", 0.1667, 0.8333, 0.4342], ["C", 0.0, 0.0, 0.4342], ["C", 0.1667, 0.3333, 0.4342], ["C", 0.3333, 0.6667, 0.4342], ["C", 0.3333, 0.1667, 0.4342], ["C", 0.5, 0.5, 0.4342], ["C", 0.6667, 0.8333, 0.4342], ["C", 0.5, 1.0, 0.4342], ["C", 0.6667, 0.3333, 0.4342], ["C", 0.8333, 0.6667, 0.4342], ["C", 0.8333, 0.1667, 0.4342], ["Si", 1.0, 0.5, 0.3914], ["Si", 0.1667, 0.8333, 0.3914], ["Si", 0.0, 0.0, 0.3914], ["Si", 0.1667, 0.3333, 0.3914], ["Si", 0.3333, 0.6667, 0.3914], ["Si", 0.3333, 0.1667, 0.3914], ["Si", 0.5, 0.5, 0.3914], ["Si", 0.6667, 0.8333, 0.3914], ["Si", 0.5, 1.0, 0.3914], ["Si", 0.6667, 0.3333, 0.3914], ["Si", 0.8333, 0.6667, 0.3914], ["Si", 0.8333, 0.1667, 0.3914], ["C", 0.1667, 0.6667, 0.3772], ["C", 0.3333, 0.0, 0.3772], ["C", 0.1667, 0.1667, 0.3772], ["C", 0.3333, 0.5, 0.3772], ["C", 0.5, 0.8333, 0.3772], ["C", 0.5, 0.3333, 0.3772], ["C", 0.6667, 0.6667, 0.3772], ["C", 0.8333, 0.0, 0.3772], ["C", 0.6667, 0.1667, 0.3772], ["C", 0.8333, 0.5, 0.3772], ["C", 0.0, 0.8333, 0.3772], ["C", 0.0, 0.3333, 0.3772], ["H", 0.1667, 0.6667, 0.353], ["H", 0.3333, 0.0, 0.353], ["H", 0.1667, 0.1667, 0.353], ["H", 0.3333, 0.5, 0.353], ["H", 0.5, 0.8333, 0.353], ["H", 0.5, 0.3333, 0.353], ["H", 0.6667, 0.6667, 0.353], ["H", 0.8333, 0.0, 0.353], ["H", 0.6667, 0.1667, 0.353], ["H", 0.8333, 0.5, 0.353], ["H", 0.0, 0.8333, 0.353], ["H", 0.0, 0.3333, 0.353], ["Si", 0.0016, 0.496, 0.9993], ["Si", 0.1648, 0.8311, 0.0], ["Si", 0.9945, 0.9923, 0.9998], ["Si", 0.163, 0.3279, 0.9995], ["Si", 0.3313, 0.6629, 0.9999], ["Si", 0.3325, 0.166, 0.9995], ["Si", 0.4978, 0.496, 0.0008], ["Si", 0.6653, 0.8284, 0.001], ["Si", 0.4972, 0.9951, 0.0007], ["Si", 0.6633, 0.3268, 0.9988], ["Si", 0.831, 0.6614, 0.9995], ["Si", 0.8319, 0.1631, 0.9994], ["C", 0.1661, 0.6647, 0.0139], ["C", 0.3317, 0.9992, 0.0139], ["C", 0.1634, 0.1616, 0.0133], ["C", 0.3301, 0.4957, 0.0137], ["C", 0.498, 0.8288, 0.0143], ["C", 0.4991, 0.3304, 0.014], ["C", 0.6653, 0.662, 0.0145], ["C", 0.8315, 0.9964, 0.014], ["C", 0.6648, 0.1629, 0.0138], ["C", 0.8321, 0.4947, 0.0125], ["C", 0.9972, 0.8286, 0.0139], ["C", 0.9988, 0.3293, 0.0141], ["Si", 0.1667, 0.6663, 0.0566], ["Si", 0.333, 0.0002, 0.0567], ["Si", 0.1658, 0.1656, 0.0565], ["Si", 0.3324, 0.4993, 0.0567], ["Si", 0.4995, 0.8323, 0.0569], ["Si", 0.5, 0.3326, 0.0567], ["Si", 0.6665, 0.6657, 0.0569], ["Si", 0.8331, 0.9995, 0.0567], ["Si", 0.6664, 0.1663, 0.0565], ["Si", 0.833, 0.4988, 0.0561], ["Si", 0.9994, 0.8324, 0.0567], ["Si", 0.9998, 0.3326, 0.0566], ["C", 0.1667, 0.5, 0.071], ["C", 0.3333, 0.8333, 0.071], ["C", 0.1667, 1.0, 0.071], ["C", 0.3333, 0.3333, 0.071], ["C", 0.5, 0.6667, 0.071], ["C", 0.5, 0.1667, 0.071], ["C", 0.6667, 0.5, 0.071], ["C", 0.8333, 0.8333, 0.071], ["C", 0.6667, 1.0, 0.071], ["C", 0.8333, 0.3333, 0.071], ["C", 0.0, 0.6667, 0.071], ["C", 0.0, 0.1667, 0.071], ["Si", 0.1667, 0.5, 0.1137], ["Si", 0.3333, 0.8333, 0.1137], ["Si", 0.1667, 1.0, 0.1137], ["Si", 0.3333, 0.3333, 0.1137], ["Si", 0.5, 0.6667, 0.1137], ["Si", 0.5, 0.1667, 0.1137], ["Si", 0.6667, 0.5, 0.1137], ["Si", 0.8333, 0.8333, 0.1137], ["Si", 0.6667, 1.0, 0.1137], ["Si", 0.8333, 0.3333, 0.1137], ["Si", 0.0, 0.6667, 0.1137], ["Si", 0.0, 0.1667, 0.1137], ["C", 0.1667, 0.6667, 0.128], ["C", 0.3333, 0.0, 0.128], ["C", 0.1667, 0.1667, 0.128], ["C", 0.3333, 0.5, 0.128], ["C", 0.5, 0.8333, 0.128], ["C", 0.5, 0.3333, 0.128], ["C", 0.6667, 0.6667, 0.128], ["C", 0.8333, 0.0, 0.128], ["C", 0.6667, 0.1667, 0.128], ["C", 0.8333, 0.5, 0.128], ["C", 0.0, 0.8333, 0.128], ["C", 0.0, 0.3333, 0.128], ["Si", 0.1667, 0.6667, 0.1706], ["Si", 0.3333, 0.0, 0.1706], ["Si", 0.1667, 0.1667, 0.1706], ["Si", 0.3333, 0.5, 0.1706], ["Si", 0.5, 0.8333, 0.1706], ["Si", 0.5, 0.3333, 0.1706], ["Si", 0.6667, 0.6667, 0.1706], ["Si", 0.8333, 0.0, 0.1706], ["Si", 0.6667, 0.1667, 0.1706], ["Si", 0.8333, 0.5, 0.1706], ["Si", 0.0, 0.8333, 0.1706], ["Si", 0.0, 0.3333, 0.1706], ["C", 1.0, 0.5, 0.1847], ["C", 0.1667, 0.8333, 0.1847], ["C", 0.0, 0.0, 0.1847], ["C", 0.1667, 0.3333, 0.1847], ["C", 0.3333, 0.6667, 0.1847], ["C", 0.3333, 0.1667, 0.1847], ["C", 0.5, 0.5, 0.1847], ["C", 0.6667, 0.8333, 0.1847], ["C", 0.5, 1.0, 0.1847], ["C", 0.6667, 0.3333, 0.1847], ["C", 0.8333, 0.6667, 0.1847], ["C", 0.8333, 0.1667, 0.1847], ["Si", 1.0, 0.5, 0.2274], ["Si", 0.1667, 0.8333, 0.2274], ["Si", 0.0, 0.0, 0.2274], ["Si", 0.1667, 0.3333, 0.2274], ["Si", 0.3333, 0.6667, 0.2274], ["Si", 0.3333, 0.1667, 0.2274], ["Si", 0.5, 0.5, 0.2274], ["Si", 0.6667, 0.8333, 0.2274], ["Si", 0.5, 1.0, 0.2274], ["Si", 0.6667, 0.3333, 0.2274], ["Si", 0.8333, 0.6667, 0.2274], ["Si", 0.8333, 0.1667, 0.2274], ["C", 0.1667, 0.6667, 0.2417], ["C", 0.3333, 0.0, 0.2417], ["C", 0.1667, 0.1667, 0.2417], ["C", 0.3333, 0.5, 0.2417], ["C", 0.5, 0.8333, 0.2417], ["C", 0.5, 0.3333, 0.2417], ["C", 0.6667, 0.6667, 0.2417], ["C", 0.8333, 0.0, 0.2417], ["C", 0.6667, 0.1667, 0.2417], ["C", 0.8333, 0.5, 0.2417], ["C", 0.0, 0.8333, 0.2417], ["C", 0.0, 0.3333, 0.2417], ["H", 0.1667, 0.6667, 0.2658], ["H", 0.3333, 0.0, 0.2658], ["H", 0.1667, 0.1667, 0.2658], ["H", 0.3333, 0.5, 0.2658], ["H", 0.5, 0.8333, 0.2658], ["H", 0.5, 0.3333, 0.2658], ["H", 0.6667, 0.6667, 0.2658], ["H", 0.8333, 0.0, 0.2658], ["H", 0.6667, 0.1667, 0.2658], ["H", 0.8333, 0.5, 0.2658], ["H", 0.0, 0.8333, 0.2658], ["H", 0.0, 0.3333, 0.2658], ["Zr", 0.5168, 0.3495, 0.9317], ["Zr", 0.0166, 0.2053, 0.6863], ["O", 0.1279, 0.1214, 0.7098], ["O", 0.3538, 0.3831, 0.7497], ["O", 0.6632, 0.8161, 0.964], ["O", 0.4643, 0.7256, 0.8559], ["O", 0.3595, 0.8464, 0.768], ["Zr", 0.5055, 0.6818, 0.683], ["O", 0.9905, 0.983, 0.9621], ["O", 0.6567, 0.5182, 0.7097], ["O", 0.4878, 0.8301, 0.9153], ["O", 0.4891, 0.9842, 0.9639], ["O", 0.4068, 0.0305, 0.9106], ["O", 0.3357, 0.6785, 0.6546], ["O", 0.0833, 0.3855, 0.7108], ["O", 0.3388, 0.1676, 0.6541], ["O", 0.0895, 0.2392, 0.906], ["O", 0.2245, 0.0127, 0.7634], ["Zr", 0.2445, 0.3169, 0.8696], ["La", 0.358, 0.6087, 0.7591], ["O", 0.1715, 0.6555, 0.9089], ["Zr", 0.9422, 0.3531, 0.7435], ["Zr", 0.2419, 0.6279, 0.8664], ["O", 0.6455, 0.3124, 0.9613], ["O", 0.2964, 0.5105, 0.8992], ["Zr", 0.8144, 0.5184, 0.6862], ["O", 0.3359, 0.6622, 0.9618], ["Zr", 0.3149, 0.8387, 0.9331], ["O", 0.0279, 0.017, 0.6573], ["O", 0.1106, 0.5488, 0.7645], ["O", 0.2822, 0.8808, 0.8577], ["O", 0.8226, 0.3447, 0.8379], ["O", 0.0322, 0.2981, 0.7851], ["Zr", 0.4078, 0.0298, 0.7451], ["Zr", 0.7576, 0.7314, 0.7934], ["O", 0.5283, 0.224, 0.7698], ["O", 0.6517, 0.5391, 0.775], ["O", 0.561, 0.5337, 0.9098], ["O", 0.3333, 0.1833, 0.9618], ["Zr", 0.3834, 0.0989, 0.8697], ["La", 0.0875, 0.7553, 0.7598], ["O", 0.6721, 0.0728, 0.7863], ["O", 0.2448, 0.8872, 0.7113], ["Zr", 0.1063, 0.4361, 0.9294], ["O", 0.8275, 0.6624, 0.9625], ["Zr", 0.8748, 0.7861, 0.9261], ["O", 0.4568, 0.1794, 0.7095], ["O", 0.631, 0.3089, 0.8966], ["O", 0.1714, 0.8361, 0.9632], ["Zr", 0.2102, 0.0277, 0.6829], ["Zr", 0.1494, 0.1306, 0.9333], ["Zr", 0.5378, 0.3899, 0.743], ["O", 0.1427, 0.4108, 0.8478], ["Zr", 0.7006, 0.9452, 0.7503], ["O", 0.1568, 0.3257, 0.6553], ["La", 0.67, 0.1125, 0.9269], ["O", 0.8328, 0.169, 0.6594], ["O", 0.5234, 0.1278, 0.836], ["O", 0.6017, 0.7655, 0.7245], ["O", 0.8659, 0.6442, 0.8926], ["O", 0.6501, 0.8316, 0.6565], ["Zr", 0.6212, 0.1574, 0.6877], ["O", 0.5911, 0.7851, 0.7863], ["Zr", 0.1813, 0.6852, 0.6857], ["O", 0.781, 0.3313, 0.7128], ["O", 0.3284, 0.6644, 0.71], ["O", 0.2413, 0.645, 0.8163], ["La", 0.1056, 0.1445, 0.7618], ["O", 0.505, 0.0137, 0.6558], ["O", 0.8488, 0.4064, 0.7803], ["O", 0.7149, 0.7962, 0.9048], ["O", 0.8847, 0.1351, 0.7318], ["O", 0.0208, 0.4924, 0.9629], ["O", 0.8326, 0.6634, 0.6557], ["O", 0.585, 0.0228, 0.7232], ["O", 0.917, 0.3577, 0.9059], ["O", 0.3372, 0.2379, 0.9041], ["O", 0.1728, 0.8413, 0.6555], ["Zr", 0.8407, 0.4455, 0.8789], ["Zr", 0.6759, 0.2453, 0.8026], ["O", 0.4944, 0.4937, 0.9635], ["O", 0.1594, 0.3186, 0.9617], ["O", 0.8297, 0.1618, 0.9628], ["Zr", 0.5862, 0.6397, 0.868], ["La", 0.4602, 0.8797, 0.8176], ["La", 0.0293, 0.8168, 0.8534], ["O", 0.4469, 0.4406, 0.8532], ["O", 0.0318, 0.5921, 0.8532], ["O", 0.998, 0.6235, 0.7123], ["O", 0.6812, 0.3386, 0.6567], ["Zr", 0.0381, 0.4603, 0.8113], ["O", 0.0095, 0.528, 0.6571], ["O", 0.7511, 0.73, 0.8393], ["O", 0.2171, 0.1204, 0.8524], ["Zr", 0.518, 0.6792, 0.9348], ["O", 0.0604, 0.944, 0.9069], ["O", 0.4943, 0.5229, 0.6569], ["O", 0.8669, 0.9122, 0.7662], ["O", 0.9619, 0.7581, 0.802]]}, "definitions": "The barrier for holes is the channel's valence edge less the insulator's, and that for electrons is the insulator's conduction edge less the channel's. By our own rule, the glass's valence edge passes over one filled level for every 20 anions, which in oxides usually puts it 0.2 to 0.7 eV under the highest, and with nitrogen can put it further. Its conduction edge passes over up to as many empty levels that are spread over fewer than ten atoms.", "run_times": ["r²SCAN and HSE06 on the channel's crystal (8 atoms): 8 s on 16 vCPUs (Intel Xeon).", "melt, quench and vibrations of the glass with PET-MAD, 6 runs (87 atoms): 1,608 to 2,473 s each on 4 vCPUs (AMD EPYC).", "r²SCAN relaxation of the glass in the DFT code, 6 runs (87 atoms): 138 to 310 s each on 16 vCPUs (AMD EPYC, Intel Xeon).", "levels of the glass in the DFT code, once with HSE06 and twice with dielectric-dependent PBE0, 6 runs (87 atoms): 218 to 367 s each on 16 vCPUs (AMD EPYC, Intel Xeon).", "melt and quench of the insulator on the channel with PET-MAD, 10 runs (267 atoms): 582 to 2,076 s each on 16 vCPUs (AMD EPYC, Intel Xeon).", "r²SCAN relaxation of the stack in the DFT code, 10 runs (363 atoms): 183 to 547 s each on 16 vCPUs (Intel Xeon)."]}